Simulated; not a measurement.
{"material": "CaGe on β-Ga₂O₃(001)", "family": "contacts to zinc oxide and gallium oxide", "design": {"semiconductor": "beta-Ga2O3", "face": "(001)", "contact": "CaGe"}, "name": "CaGe on β-Ga₂O₃(001)", "semiconductor": "beta-Ga2O3", "semiconductor_face": "(001)", "contact": "CaGe", "contact_structure": "CrB type", "contact_space_group": "Cmcm", "spin": "none, so any magnetic order is left out", "terminating_element": null, "segregated_element": null, "method": "Periodic cells of alternating semiconductor and contact, each with two interfaces and its own orientation of the contact, which takes the strain. The learned potential PET-MAD chose each cell's endings and arrangement. The DFT code then relaxed all but the semiconductor's middle in r²SCAN (PAW, 480 eV). A barrier joins r²SCAN's Fermi level to the bulk's HSE06 band edges through the electrostatic potential in that middle. It and the interface energy are means of the cell's two interfaces. The interface energy is against the bulk semiconductor and the strained contact, whose strain energy is the learned potential's, at the chemical potentials given, which are in the middle of any range that is left free, and against the pure element for any added atoms. That with no reservoir has each cell at the potentials that favour it least, of those that the two crystals allow. A relaxation has settled once its forces are under 0.12 eV/Å and the next step promises under 0.03 eV, or once they are under 0.35 eV/Å and two steps have gained under 0.03 eV.", "check_against_measurements": {"summary": "This method failed its comparison with measurements on such contacts. Against published electron barriers of 28 contacts on ZnO and β-Ga₂O₃, it was 0.57 eV off (root mean square), and 0.28 eV too low on average. The difference between two contacts was 0.75 eV off, which is worse than the 0.25 eV of predicting none, as it makes barriers vary with the metal far more than measured ones do. Compounds and interface energies are unchecked. That comparison came before the search was made to favour stoichiometric faces, and a rerun of most of its cases was still worse than predicting none. The calculated gaps of ZnO and β-Ga₂O₃ are only 2.50 and 4.19 eV, against a measured 3.35 (as quoted in Allen's thesis, University of Canterbury, 2008) and 4.88 (as quoted by Mock et al., Physical Review B 96, 245205, 2017), so hole barriers are probably too low. So these values are this method's, and aren't known to be a real contact's.", "properties": {}}, "notes": ["every interface is clean and at 0 K; the search lets the outer 3 to 4 Å of each crystal mix, which for a reactive metal can take up most or all of the contact, as that may be only 11 Å thick", "the search is short and can miss the lowest arrangement, and the barriers have no image lowering or band bending", "the k-mesh is shifted to leave out the zone's centre, so states at a band's very edge aren't sampled; a negative barrier means that the Fermi level lies in the band, and its size is rough", "in choosing the cells, any more or less O than a stoichiometric face has was priced at whichever end of the semiconductor's range of chemical potentials favours it least"], "caution": "Some of these results are doubtful; see the notes after them.", "electron_barrier_eV": -0.14, "hole_barrier_eV": 4.33, "hse06_band_gap_eV": 4.19, "interface_energy_J_per_m2": -2.75, "interface_energy_with_no_reservoir_J_per_m2": -0.33, "values_are": "means over the cells", "cells_without_a_result": 0, "barrier_standard_error_eV": 0.19, "barrier_standard_error_is": "from the 0.27 eV by which such a contact's cells usually scatter", "chemical_potentials_against_the_elements_eV": {"Ga": -2.61, "O": -1.74, "Ca": -0.76, "Ge": -0.76}, "cells": [{"contact_face": "(010)", "contact_strains_percent": [4.3, -2.3], "area_angstrom2": 55.9, "formula": "Ca19Ga48Ge12O79", "electron_barrier_eV": -0.2, "hole_barrier_eV": 4.39, "interface_energy_J_per_m2": -2.81, "rough_electron_barriers_at_the_semiconductors_upper_and_lower_faces_from_the_field_in_its_middle_eV": [-0.3, -0.1], "k_mesh": [4, 4, 1], "largest_force_eV_per_angstrom": 0.051, "relaxation_settled": true, "thickest_mixed_layer_angstrom": 2.1, "contact_atoms": 31, "contact_atoms_over_3.6_angstrom_from_the_semiconductors": 12, "structure_from_the_learned_potential": {"lattice_angstrom": [[-1.519, 6.128, 0.0], [-9.115, 0.0, 0.0], [2.624, 2.221, 37.722]], "species": ["Ge", "Ge", "Ge", "Ca", "O", "Ca", "Ca", "Ca", "Ca", "O", "Ca", "O", "O", "O", "O", "O", "Ga", "Ga", "Ga", "O", "O", "O", "Ga", "Ga", "Ga", "O", "O", "O", "O", "O", "O", "Ga", "Ga", "Ga", "O", "O", "O", "Ga", "Ga", "Ga", "O", "O", "O", "O", "O", "O", "Ga", "Ga", "Ga", "O", "O", "O", "Ga", "Ga", "Ga", "O", "O", "O", "O", "O", "O", "Ga", "Ga", "Ga", "O", "O", "O", "Ga", "Ga", "Ga", "O", "O", "O", "O", "O", "O", "Ga", "Ga", "Ga", "O", "O", "O", "Ga", "Ga", "Ga", "O", "O", "O", "O", "O", "O", "Ga", "Ga", "Ga", "O", "O", "O", "Ga", "Ga", "Ga", "O", "O", "O", "O", "O", "O", "Ga", "Ga", "Ga", "O", "O", "O", "Ga", "Ga", "Ga", "O", "O", "O", "O", "O", "O", "Ga", "Ga", "Ga", "Ga", "O", "O", "Ga", "O", "O", "Ga", "Ca", "O", "O", "Ca", "Ca", "O", "Ca", "O", "O", "Ca", "Ca", "Ca", "Ge", "Ge", "Ge", "Ge", "Ge", "Ge", "Ca", "Ca", "Ca", "Ca", "Ca", "Ca", "Ge", "Ge", "Ge"], "cartesian_positions_angstrom": [[-3.377, 3.013, -15.113], [-6.908, 5.448, -14.98], [-9.175, 0.652, -14.988], [-9.686, 3.855, -14.354], [-8.23, 2.158, -14.312], [-6.161, 2.905, -13.684], [-3.177, 4.909, -12.722], [-3.224, 1.688, -12.231], [-7.574, 5.589, -12.137], [-1.533, 3.436, -12.1], [-8.922, 1.652, -12.125], [-4.628, 3.461, -11.971], [-7.573, 3.459, -11.866], [-1.548, 0.272, -10.97], [-4.542, 0.268, -10.785], [-7.611, 0.256, -10.76], [-1.521, 3.395, -10.217], [-4.619, 3.346, -10.137], [-7.576, 3.3, -10.033], [-3.041, 2.363, -9.959], [-9.154, 2.34, -9.88], [-6.072, 2.362, -9.672], [-3.035, 0.43, -9.54], [-9.121, 0.418, -9.495], [-6.072, 0.493, -9.433], [-1.541, 4.697, -8.927], [-4.546, 4.71, -8.905], [-7.605, 4.722, -8.867], [-1.522, 0.609, -8.18], [-4.543, 0.612, -8.112], [-7.616, 0.614, -8.103], [-3.046, 4.841, -7.42], [-6.075, 4.869, -7.38], [-9.109, 4.86, -7.387], [-3.04, 2.928, -7.213], [-9.112, 2.942, -7.189], [-6.079, 2.964, -7.094], [-1.519, 1.952, -6.822], [-4.557, 1.962, -6.79], [-7.598, 1.963, -6.778], [-1.53, 5.185, -6.298], [-7.599, 5.22, -6.274], [-4.544, 5.207, -6.286], [-7.601, 1.468, -5.041], [-4.554, 1.475, -5.047], [-1.519, 1.487, -5.068], [-1.519, 4.751, -4.484], [-7.596, 4.751, -4.484], [-4.557, 4.751, -4.484], [-9.115, 3.757, -4.196], [-6.076, 3.757, -4.196], [-3.038, 3.757, -4.196], [-9.115, 1.848, -3.866], [-6.076, 1.848, -3.866], [-3.038, 1.848, -3.866], [-1.519, 6.085, -3.178], [-7.596, 6.085, -3.178], [-4.557, 6.085, -3.178], [-7.596, 2.013, -2.462], [-4.557, 2.013, -2.462], [-1.519, 2.013, -2.462], [-7.596, 0.123, -1.775], [-4.557, 0.123, -1.775], [-1.519, 0.123, -1.775], [-9.115, 4.341, -1.445], [-6.076, 4.341, -1.445], [-3.038, 4.341, -1.445], [-7.596, 3.348, -1.156], [-4.557, 3.348, -1.156], [-1.519, 3.348, -1.156], [-9.115, 0.476, -0.616], [-6.076, 0.476, -0.616], [-3.038, 0.476, -0.616], [-7.596, 2.88, 0.616], [-4.557, 2.88, 0.616], [-1.519, 2.88, 0.616], [-9.115, 0.008, 1.156], [-6.076, 0.008, 1.156], [-3.038, 0.008, 1.156], [-9.115, 5.143, 1.445], [-6.076, 5.143, 1.445], [-3.038, 5.143, 1.445], [-9.115, 3.233, 1.775], [-6.076, 3.233, 1.775], [-3.038, 3.233, 1.775], [-9.115, 1.343, 2.462], [-6.076, 1.343, 2.462], [-3.038, 1.343, 2.462], [-7.596, 3.399, 3.178], [-4.557, 3.399, 3.178], [-1.519, 3.399, 3.178], [-7.596, 1.509, 3.866], [-4.557, 1.509, 3.866], [-1.519, 1.509, 3.866], [-9.115, 5.727, 4.196], [-6.076, 5.727, 4.196], [-3.038, 5.727, 4.196], [-7.596, 4.734, 4.484], [-4.557, 4.734, 4.484], [-1.519, 4.734, 4.484], [-9.119, 1.875, 5.046], [-6.079, 1.874, 5.048], [-3.025, 1.911, 5.018], [-7.625, 4.259, 6.302], [-4.618, 4.267, 6.238], [-1.463, 4.398, 6.37], [-3.023, 1.355, 6.724], [-9.092, 1.372, 6.773], [-6.051, 1.474, 6.815], [-4.542, 0.454, 7.154], [-1.509, 0.42, 7.166], [-7.56, 0.477, 7.265], [-3.107, 4.662, 7.262], [-6.131, 4.641, 7.469], [-9.029, 4.637, 7.612], [-2.963, 2.774, 7.969], [-5.947, 2.772, 8.171], [-9.191, 2.606, 8.208], [-4.495, 4.845, 8.735], [-7.503, 4.939, 8.855], [-10.254, 4.759, 9.296], [-4.401, 2.878, 9.264], [-1.685, 2.916, 9.44], [-8.52, 1.602, 9.717], [-6.355, 0.375, 9.805], [-4.623, 1.126, 10.019], [-1.425, 1.065, 10.059], [-4.504, 6.134, 10.08], [-3.121, 3.266, 10.569], [-9.055, 2.959, 11.076], [-9.73, 4.765, 11.175], [-6.784, 3.799, 11.188], [-8.107, 5.639, 11.504], [-5.039, 5.29, 11.578], [-0.993, 1.298, 12.396], [-4.872, 0.782, 12.568], [-1.664, 5.221, 12.609], [-3.668, 3.818, 12.674], [-5.818, 2.788, 12.865], [-2.913, 1.706, 13.251], [-10.004, 5.125, 14.799], [-6.371, 3.082, 14.926], [-2.884, 1.159, 15.293], [-9.18, 2.092, 15.721], [-7.168, 6.144, 15.787], [-3.657, 4.21, 15.911], [-5.41, 5.191, 17.504], [-7.428, 1.075, 17.312], [-1.829, 3.17, 17.403], [-8.171, 4.136, 17.967], [-1.08, 0.109, 18.057], [-4.664, 2.12, 18.059], [-5.321, 5.066, 20.732], [-7.441, 1.089, 20.446], [-1.855, 3.239, 20.552], [-8.168, 4.145, 21.071], [-1.105, 0.17, 21.193], [-4.658, 1.984, 21.13]]}, "structure_relaxed_in_r2scan": {"lattice_angstrom": [[-1.519, 6.128, 0.0], [-9.115, 0.0, 0.0], [2.599, 2.199, 37.638]], "species": ["Ge", "Ge", "Ge", "Ca", "O", "Ca", "Ca", "Ca", "Ca", "O", "Ca", "O", "O", "O", "O", "O", "Ga", "Ga", "Ga", "O", "O", "O", "Ga", "Ga", "Ga", "O", "O", "O", "O", "O", "O", "Ga", "Ga", "Ga", "O", "O", "O", "Ga", "Ga", "Ga", "O", "O", "O", "O", "O", "O", "Ga", "Ga", "Ga", "O", "O", "O", "Ga", "Ga", "Ga", "O", "O", "O", "O", "O", "O", "Ga", "Ga", "Ga", "O", "O", "O", "Ga", "Ga", "Ga", "O", "O", "O", "O", "O", "O", "Ga", "Ga", "Ga", "O", "O", "O", "Ga", "Ga", "Ga", "O", "O", "O", "O", "O", "O", "Ga", "Ga", "Ga", "O", "O", "O", "Ga", "Ga", "Ga", "O", "O", "O", "O", "O", "O", "Ga", "Ga", "Ga", "O", "O", "O", "Ga", "Ga", "Ga", "O", "O", "O", "O", "O", "O", "Ga", "Ga", "Ga", "Ga", "O", "O", "Ga", "O", "O", "Ga", "Ca", "O", "O", "Ca", "Ca", "O", "Ca", "O", "O", "Ca", "Ca", "Ca", "Ge", "Ge", "Ge", "Ge", "Ge", "Ge", "Ca", "Ca", "Ca", "Ca", "Ca", "Ca", "Ge", "Ge", "Ge"], "cartesian_positions_angstrom": [[-3.345, 3.146, -15.112], [-6.895, 5.415, -14.97], [-9.167, 0.625, -14.924], [-9.662, 3.883, -14.389], [-8.213, 2.164, -14.284], [-6.15, 2.911, -13.704], [-3.143, 4.927, -12.752], [-3.246, 1.721, -12.313], [-7.596, 5.602, -12.197], [-1.537, 3.407, -12.082], [-8.902, 1.688, -12.144], [-4.613, 3.489, -11.956], [-7.557, 3.485, -11.834], [-1.532, 0.252, -10.905], [-4.562, 0.265, -10.768], [-7.601, 0.255, -10.737], [-1.522, 3.369, -10.216], [-4.618, 3.342, -10.142], [-7.572, 3.306, -10.026], [-3.047, 2.352, -9.944], [-9.144, 2.338, -9.853], [-6.069, 2.365, -9.638], [-3.037, 0.426, -9.569], [-9.131, 0.407, -9.524], [-6.073, 0.49, -9.46], [-1.538, 4.684, -8.91], [-4.554, 4.706, -8.88], [-7.603, 4.718, -8.829], [-1.522, 0.603, -8.157], [-4.546, 0.609, -8.096], [-7.62, 0.607, -8.085], [-3.047, 4.847, -7.434], [-6.076, 4.874, -7.395], [-9.112, 4.867, -7.398], [-3.04, 2.936, -7.158], [-9.115, 2.951, -7.132], [-6.082, 2.971, -7.043], [-1.519, 1.946, -6.829], [-4.561, 1.959, -6.8], [-7.599, 1.958, -6.788], [-1.532, 5.185, -6.282], [-7.599, 5.221, -6.256], [-4.544, 5.204, -6.271], [-7.601, 1.485, -5.024], [-4.554, 1.492, -5.03], [-1.519, 1.501, -5.048], [-1.519, 4.751, -4.484], [-7.596, 4.751, -4.484], [-4.557, 4.751, -4.484], [-9.115, 3.757, -4.196], [-6.076, 3.757, -4.196], [-3.038, 3.757, -4.196], [-9.115, 1.848, -3.866], [-6.076, 1.848, -3.866], [-3.038, 1.848, -3.866], [-1.519, 6.085, -3.178], [-7.596, 6.085, -3.178], [-4.557, 6.085, -3.178], [-7.596, 2.013, -2.462], [-4.557, 2.013, -2.462], [-1.519, 2.013, -2.462], [-7.596, 0.123, -1.775], [-4.557, 0.123, -1.775], [-1.519, 0.123, -1.775], [-9.115, 4.341, -1.445], [-6.076, 4.341, -1.445], [-3.038, 4.341, -1.445], [-7.596, 3.348, -1.156], [-4.557, 3.348, -1.156], [-1.519, 3.348, -1.156], [-9.115, 0.476, -0.616], [-6.076, 0.476, -0.616], [-3.038, 0.476, -0.616], [-7.596, 2.88, 0.616], [-4.557, 2.88, 0.616], [-1.519, 2.88, 0.616], [-9.115, 0.008, 1.156], [-6.076, 0.008, 1.156], [-3.038, 0.008, 1.156], [-9.115, 5.143, 1.445], [-6.076, 5.143, 1.445], [-3.038, 5.143, 1.445], [-9.115, 3.233, 1.775], [-6.076, 3.233, 1.775], [-3.038, 3.233, 1.775], [-9.115, 1.343, 2.462], [-6.076, 1.343, 2.462], [-3.038, 1.343, 2.462], [-7.596, 3.399, 3.178], [-4.557, 3.399, 3.178], [-1.519, 3.399, 3.178], [-7.596, 1.509, 3.866], [-4.557, 1.509, 3.866], [-1.519, 1.509, 3.866], [-9.115, 5.727, 4.196], [-6.076, 5.727, 4.196], [-3.038, 5.727, 4.196], [-7.596, 4.734, 4.484], [-4.557, 4.734, 4.484], [-1.519, 4.734, 4.484], [-9.117, 1.864, 5.029], [-6.082, 1.859, 5.031], [-3.027, 1.896, 5.004], [-7.625, 4.255, 6.291], [-4.614, 4.266, 6.229], [-1.468, 4.387, 6.364], [-3.028, 1.367, 6.733], [-9.092, 1.375, 6.774], [-6.06, 1.473, 6.817], [-4.549, 0.448, 7.113], [-1.511, 0.422, 7.132], [-7.565, 0.462, 7.235], [-3.113, 4.663, 7.272], [-6.131, 4.643, 7.472], [-9.033, 4.616, 7.624], [-2.973, 2.775, 7.978], [-5.944, 2.782, 8.149], [-9.184, 2.593, 8.213], [-4.498, 4.864, 8.734], [-7.509, 4.952, 8.835], [-10.228, 4.721, 9.327], [-4.412, 2.888, 9.278], [-1.696, 2.901, 9.459], [-8.514, 1.598, 9.74], [-6.354, 0.36, 9.831], [-4.636, 1.128, 10.018], [-1.412, 1.071, 10.079], [-4.506, 6.14, 10.107], [-3.132, 3.275, 10.576], [-9.01, 2.932, 11.111], [-9.715, 4.725, 11.221], [-6.764, 3.798, 11.253], [-8.103, 5.634, 11.508], [-5.041, 5.284, 11.593], [-0.955, 1.28, 12.48], [-4.868, 0.774, 12.634], [-1.647, 5.198, 12.634], [-3.658, 3.804, 12.714], [-5.812, 2.776, 12.891], [-2.9, 1.697, 13.25], [-10.003, 5.127, 14.871], [-6.37, 3.089, 14.97], [-2.877, 1.166, 15.319], [-9.176, 2.101, 15.711], [-7.156, 6.145, 15.764], [-3.661, 4.206, 15.89], [-5.419, 5.188, 17.481], [-7.422, 1.07, 17.299], [-1.824, 3.171, 17.403], [-8.17, 4.144, 17.988], [-1.088, 0.103, 18.047], [-4.65, 2.124, 18.057], [-5.325, 5.062, 20.695], [-7.468, 1.127, 20.388], [-1.844, 3.259, 20.586], [-8.152, 4.115, 21.084], [-1.137, 0.141, 21.08], [-4.675, 1.984, 21.076]]}}, {"contact_face": "(110)", "contact_strains_percent": [3.8, 2.0], "area_angstrom2": 74.5, "formula": "Ca26Ga64Ge18O105", "electron_barrier_eV": -0.08, "hole_barrier_eV": 4.27, "interface_energy_J_per_m2": -2.7, "k_mesh": [4, 2, 1], "largest_force_eV_per_angstrom": 0.058, "relaxation_settled": true, "thickest_mixed_layer_angstrom": 1.2, "contact_atoms": 44, "contact_atoms_over_3.6_angstrom_from_the_semiconductors": 26, "structure_from_the_learned_potential": {"lattice_angstrom": [[-6.077, 0.0, 0.0], [0.0, -12.256, 0.0], [2.159, -0.685, 38.485]], "species": ["Ge", "Ge", "Ge", "Ge", "Ge", "Ge", "O", "Ca", "Ca", "Ca", "Ca", "Ca", "Ca", "Ca", "O", "O", "O", "O", "O", "O", "O", "O", "Ga", "Ga", "Ga", "Ga", "O", "O", "O", "O", "Ga", "Ga", "Ga", "Ga", "O", "O", "O", "O", "O", "O", "O", "O", "Ga", "Ga", "Ga", "Ga", "O", "O", "O", "O", "Ga", "Ga", "Ga", "Ga", "O", "O", "O", "O", "O", "O", "O", "O", "Ga", "Ga", "Ga", "Ga", "O", "O", "O", "O", "Ga", "Ga", "Ga", "Ga", "O", "O", "O", "O", "O", "O", "O", "O", "Ga", "Ga", "Ga", "Ga", "O", "O", "O", "O", "Ga", "Ga", "Ga", "Ga", "O", "O", "O", "O", "O", "O", "O", "O", "Ga", "Ga", "Ga", "Ga", "O", "O", "O", "O", "Ga", "Ga", "Ga", "Ga", "O", "O", "O", "O", "O", "O", "O", "O", "Ga", "Ga", "Ga", "Ga", "O", "O", "O", "O", "Ga", "Ga", "Ga", "Ga", "O", "O", "O", "O", "O", "O", "O", "O", "Ga", "Ga", "Ga", "Ga", "O", "O", "O", "O", "Ga", "Ga", "Ga", "Ga", "O", "O", "O", "O", "O", "O", "O", "O", "Ga", "Ga", "Ga", "Ga", "O", "O", "O", "O", "Ga", "Ga", "Ga", "Ga", "O", "O", "O", "O", "O", "O", "O", "O", "Ca", "Ca", "Ca", "Ca", "Ca", "Ca", "Ca", "Ge", "Ge", "Ge", "Ge", "Ge", "Ge", "Ca", "Ca", "Ca", "Ca", "Ca", "Ca", "Ge", "Ge", "Ge", "Ge", "Ge", "Ge", "Ca", "Ca", "Ca", "Ca", "Ca", "Ca"], "cartesian_positions_angstrom": [[-3.128, -1.183, -15.409], [-3.143, -9.322, -15.298], [-3.202, -5.344, -15.3], [-1.531, -7.25, -15.137], [-1.58, -3.298, -15.054], [-1.612, -11.375, -14.843], [-4.152, -5.521, -13.586], [-4.622, -3.218, -13.396], [-5.837, -7.118, -12.715], [-1.645, -1.256, -12.648], [-2.971, -7.308, -12.635], [-3.009, -10.528, -12.214], [-6.031, -10.544, -12.202], [-1.722, -4.435, -12.146], [-0.144, -2.698, -11.934], [-1.405, -8.755, -11.91], [-4.524, -8.766, -11.889], [-3.107, -2.667, -11.865], [-1.495, -11.929, -10.935], [-4.526, -11.84, -10.89], [-0.112, -5.971, -10.832], [-2.999, -6.021, -10.765], [-0.02, -2.843, -10.123], [-1.461, -8.856, -10.058], [-3.135, -2.832, -10.052], [-4.522, -8.923, -10.009], [-2.975, -9.894, -9.875], [-1.577, -3.823, -9.854], [-6.053, -9.918, -9.85], [-4.617, -3.842, -9.76], [-4.593, -5.73, -9.66], [-6.047, -11.849, -9.558], [-3.038, -11.826, -9.55], [-1.544, -5.728, -9.45], [-6.076, -1.426, -8.936], [-3.047, -1.408, -8.903], [-4.575, -7.531, -8.857], [-1.516, -7.572, -8.793], [-1.516, -11.651, -8.177], [-4.552, -11.648, -8.153], [-0.016, -5.527, -8.125], [-3.04, -5.529, -8.105], [-1.514, -1.26, -7.407], [-4.55, -1.258, -7.391], [-6.082, -7.377, -7.37], [-3.047, -7.374, -7.367], [-3.053, -9.314, -7.18], [-1.513, -3.17, -7.178], [-0.002, -9.315, -7.169], [-4.547, -3.162, -7.138], [-6.068, -4.172, -6.818], [-1.527, -10.305, -6.822], [-3.031, -4.175, -6.806], [-4.566, -10.309, -6.801], [-4.565, -7.044, -6.264], [-3.029, -0.902, -6.282], [-1.524, -7.043, -6.256], [0.002, -0.906, -6.288], [-4.559, -10.781, -5.05], [-3.037, -4.638, -5.049], [-1.522, -10.769, -5.062], [0.0, -4.635, -5.057], [-4.557, -7.505, -4.484], [-3.038, -1.377, -4.484], [-1.519, -7.505, -4.484], [0.0, -1.377, -4.484], [-4.557, -2.371, -4.196], [-3.038, -8.498, -4.196], [-1.519, -2.371, -4.196], [0.0, -8.498, -4.196], [-4.557, -4.28, -3.866], [-3.038, -10.408, -3.866], [-1.519, -4.28, -3.866], [0.0, -10.408, -3.866], [-4.557, -6.171, -3.178], [-3.038, -0.043, -3.178], [-1.519, -6.171, -3.178], [0.0, -0.043, -3.178], [-4.557, -10.242, -2.462], [-3.038, -4.115, -2.462], [-1.519, -10.242, -2.462], [0.0, -4.115, -2.462], [-4.557, -12.133, -1.775], [-3.038, -6.005, -1.775], [-1.519, -12.133, -1.775], [0.0, -6.005, -1.775], [-4.557, -1.787, -1.445], [-3.038, -7.915, -1.445], [-1.519, -1.787, -1.445], [0.0, -7.915, -1.445], [-4.557, -8.908, -1.156], [-3.038, -2.78, -1.156], [-1.519, -8.908, -1.156], [0.0, -2.78, -1.156], [-4.557, -5.652, -0.616], [-3.038, -11.78, -0.616], [-1.519, -5.652, -0.616], [0.0, -11.78, -0.616], [-4.557, -9.376, 0.616], [-3.038, -3.248, 0.616], [-1.519, -9.376, 0.616], [0.0, -3.248, 0.616], [-4.557, -6.119, 1.156], [-3.038, -12.247, 1.156], [-1.519, -6.119, 1.156], [0.0, -12.247, 1.156], [-4.557, -0.985, 1.445], [-3.038, -7.113, 1.445], [-1.519, -0.985, 1.445], [0.0, -7.113, 1.445], [-4.557, -2.894, 1.775], [-3.038, -9.022, 1.775], [-1.519, -2.894, 1.775], [0.0, -9.022, 1.775], [-4.557, -4.785, 2.462], [-3.038, -10.913, 2.462], [-1.519, -4.785, 2.462], [0.0, -10.913, 2.462], [-4.557, -8.857, 3.178], [-3.038, -2.729, 3.178], [-1.519, -8.857, 3.178], [0.0, -2.729, 3.178], [-4.557, -10.747, 3.866], [-3.038, -4.619, 3.866], [-1.519, -10.747, 3.866], [0.0, -4.619, 3.866], [-4.557, -0.401, 4.196], [-3.038, -6.529, 4.196], [-1.519, -0.401, 4.196], [0.0, -6.529, 4.196], [-4.557, -7.522, 4.484], [-3.038, -1.394, 4.484], [-1.519, -7.522, 4.484], [0.0, -1.394, 4.484], [-4.557, -4.248, 5.054], [-3.038, -10.389, 5.056], [-1.52, -4.259, 5.069], [0.001, -10.391, 5.064], [-4.561, -7.988, 6.267], [-3.034, -1.869, 6.28], [-1.519, -7.985, 6.264], [-0.003, -1.866, 6.286], [-4.557, -4.72, 6.802], [-3.035, -10.847, 6.812], [-1.52, -4.725, 6.825], [-6.072, -10.849, 6.825], [-4.552, -11.859, 7.164], [-6.071, -5.716, 7.18], [-1.517, -11.855, 7.183], [-3.046, -5.718, 7.192], [-6.075, -7.654, 7.373], [-3.044, -7.66, 7.371], [-4.555, -1.515, 7.382], [-1.52, -1.514, 7.398], [-3.032, -9.498, 8.122], [-4.555, -3.376, 8.147], [-0.005, -9.498, 8.148], [-1.521, -3.375, 8.182], [-1.514, -7.454, 8.813], [-4.565, -7.5, 8.859], [-3.04, -1.359, 8.888], [-0.001, -1.344, 8.914], [-1.529, -9.286, 9.477], [-6.057, -3.173, 9.547], [-3.051, -3.182, 9.565], [-4.578, -9.295, 9.685], [-4.573, -11.187, 9.805], [-1.524, -11.185, 9.844], [-0.012, -5.095, 9.845], [-3.009, -5.106, 9.878], [-4.554, -6.084, 9.978], [-3.071, -12.191, 10.032], [-1.502, -6.138, 10.044], [-6.064, -12.191, 10.089], [-2.985, -9.042, 10.803], [-4.56, -3.164, 10.877], [-0.078, -9.03, 10.884], [-1.506, -3.105, 10.967], [-2.95, -0.184, 11.823], [-4.574, -6.259, 11.839], [-0.098, -0.117, 11.899], [-1.464, -6.256, 11.907], [-1.598, -10.64, 12.177], [-6.041, -4.455, 12.203], [-3.052, -4.462, 12.258], [-3.029, -7.711, 12.609], [-1.514, -1.576, 12.721], [-6.014, -7.714, 12.717], [-4.516, -12.113, 13.252], [-3.313, -9.925, 14.815], [-3.441, -1.946, 14.993], [-3.333, -5.939, 15.033], [-1.722, -3.898, 15.07], [-1.827, -12.077, 15.312], [-1.7, -7.969, 15.32], [-4.904, -7.987, 16.561], [-4.927, -12.084, 16.667], [-4.98, -3.943, 16.524], [-2.107, -10.047, 17.667], [-2.11, -1.87, 17.686], [-2.095, -5.946, 17.72], [-5.174, -10.041, 18.963], [-5.197, -1.87, 18.982], [-5.231, -5.955, 18.997], [-3.634, -8.01, 19.469], [-3.634, -12.085, 19.55], [-3.646, -3.901, 19.461], [-0.691, -8.053, 20.719], [-0.648, -12.057, 20.796], [-0.695, -3.884, 20.735], [-3.904, -10.051, 21.965], [-3.95, -1.854, 21.939], [-3.876, -5.953, 21.837]]}, "structure_relaxed_in_r2scan": {"lattice_angstrom": [[-6.077, 0.0, 0.0], [0.0, -12.256, 0.0], [2.048, -0.808, 38.54]], "species": ["Ge", "Ge", "Ge", "Ge", "Ge", "Ge", "O", "Ca", "Ca", "Ca", "Ca", "Ca", "Ca", "Ca", "O", "O", "O", "O", "O", "O", "O", "O", "Ga", "Ga", "Ga", "Ga", "O", "O", "O", "O", "Ga", "Ga", "Ga", "Ga", "O", "O", "O", "O", "O", "O", "O", "O", "Ga", "Ga", "Ga", "Ga", "O", "O", "O", "O", "Ga", "Ga", "Ga", "Ga", "O", "O", "O", "O", "O", "O", "O", "O", "Ga", "Ga", "Ga", "Ga", "O", "O", "O", "O", "Ga", "Ga", "Ga", "Ga", "O", "O", "O", "O", "O", "O", "O", "O", "Ga", "Ga", "Ga", "Ga", "O", "O", "O", "O", "Ga", "Ga", "Ga", "Ga", "O", "O", "O", "O", "O", "O", "O", "O", "Ga", "Ga", "Ga", "Ga", "O", "O", "O", "O", "Ga", "Ga", "Ga", "Ga", "O", "O", "O", "O", "O", "O", "O", "O", "Ga", "Ga", "Ga", "Ga", "O", "O", "O", "O", "Ga", "Ga", "Ga", "Ga", "O", "O", "O", "O", "O", "O", "O", "O", "Ga", "Ga", "Ga", "Ga", "O", "O", "O", "O", "Ga", "Ga", "Ga", "Ga", "O", "O", "O", "O", "O", "O", "O", "O", "Ga", "Ga", "Ga", "Ga", "O", "O", "O", "O", "Ga", "Ga", "Ga", "Ga", "O", "O", "O", "O", "O", "O", "O", "O", "Ca", "Ca", "Ca", "Ca", "Ca", "Ca", "Ca", "Ge", "Ge", "Ge", "Ge", "Ge", "Ge", "Ca", "Ca", "Ca", "Ca", "Ca", "Ca", "Ge", "Ge", "Ge", "Ge", "Ge", "Ge", "Ca", "Ca", "Ca", "Ca", "Ca", "Ca"], "cartesian_positions_angstrom": [[-3.184, -1.071, -15.376], [-3.117, -9.22, -15.268], [-3.21, -5.262, -15.262], [-1.488, -7.11, -15.118], [-1.614, -3.223, -15.075], [-1.567, -11.293, -14.84], [-4.074, -5.453, -13.452], [-4.644, -3.161, -13.423], [-5.792, -7.053, -12.72], [-1.636, -1.249, -12.701], [-2.956, -7.328, -12.66], [-3.019, -10.519, -12.275], [-6.034, -10.524, -12.243], [-1.812, -4.426, -12.22], [-0.166, -2.708, -11.931], [-1.402, -8.76, -11.883], [-4.53, -8.754, -11.853], [-3.123, -2.628, -11.856], [-1.502, -11.952, -10.898], [-4.535, -11.856, -10.864], [-0.098, -5.994, -10.782], [-2.993, -6.048, -10.73], [-0.031, -2.863, -10.141], [-1.47, -8.88, -10.052], [-3.135, -2.832, -10.063], [-4.53, -8.937, -10.01], [-2.984, -9.907, -9.852], [-1.588, -3.834, -9.844], [-6.06, -9.932, -9.82], [-4.616, -3.843, -9.737], [-4.585, -5.735, -9.672], [-6.048, -11.863, -9.583], [-3.035, -11.837, -9.581], [-1.539, -5.734, -9.468], [-6.077, -1.443, -8.918], [-3.052, -1.418, -8.88], [-4.572, -7.548, -8.829], [-1.514, -7.587, -8.774], [-1.517, -11.661, -8.156], [-4.557, -11.659, -8.134], [-0.025, -5.533, -8.099], [-3.032, -5.535, -8.083], [-1.516, -1.258, -7.423], [-4.553, -1.259, -7.411], [-6.081, -7.38, -7.383], [-3.048, -7.377, -7.382], [-3.052, -9.316, -7.127], [-1.516, -3.167, -7.133], [-0.002, -9.315, -7.114], [-4.549, -3.161, -7.093], [-6.07, -4.174, -6.823], [-1.527, -10.317, -6.828], [-3.033, -4.178, -6.812], [-4.566, -10.322, -6.809], [-4.564, -7.046, -6.252], [-3.031, -0.912, -6.27], [-1.525, -7.048, -6.246], [0.0, -0.916, -6.276], [-4.558, -10.769, -5.032], [-3.036, -4.626, -5.032], [-1.521, -10.76, -5.043], [-0.0, -4.623, -5.039], [-4.557, -7.505, -4.484], [-3.038, -1.377, -4.484], [-1.519, -7.505, -4.484], [0.0, -1.377, -4.484], [-4.557, -2.371, -4.196], [-3.038, -8.498, -4.196], [-1.519, -2.371, -4.196], [0.0, -8.498, -4.196], [-4.557, -4.28, -3.866], [-3.038, -10.408, -3.866], [-1.519, -4.28, -3.866], [0.0, -10.408, -3.866], [-4.557, -6.171, -3.178], [-3.038, -0.043, -3.178], [-1.519, -6.171, -3.178], [0.0, -0.043, -3.178], [-4.557, -10.242, -2.462], [-3.038, -4.115, -2.462], [-1.519, -10.242, -2.462], [0.0, -4.115, -2.462], [-4.557, -12.133, -1.775], [-3.038, -6.005, -1.775], [-1.519, -12.133, -1.775], [0.0, -6.005, -1.775], [-4.557, -1.787, -1.445], [-3.038, -7.915, -1.445], [-1.519, -1.787, -1.445], [0.0, -7.915, -1.445], [-4.557, -8.908, -1.156], [-3.038, -2.78, -1.156], [-1.519, -8.908, -1.156], [0.0, -2.78, -1.156], [-4.557, -5.652, -0.616], [-3.038, -11.78, -0.616], [-1.519, -5.652, -0.616], [0.0, -11.78, -0.616], [-4.557, -9.376, 0.616], [-3.038, -3.248, 0.616], [-1.519, -9.376, 0.616], [0.0, -3.248, 0.616], [-4.557, -6.119, 1.156], [-3.038, -12.247, 1.156], [-1.519, -6.119, 1.156], [0.0, -12.247, 1.156], [-4.557, -0.985, 1.445], [-3.038, -7.113, 1.445], [-1.519, -0.985, 1.445], [0.0, -7.113, 1.445], [-4.557, -2.894, 1.775], [-3.038, -9.022, 1.775], [-1.519, -2.894, 1.775], [0.0, -9.022, 1.775], [-4.557, -4.785, 2.462], [-3.038, -10.913, 2.462], [-1.519, -4.785, 2.462], [0.0, -10.913, 2.462], [-4.557, -8.857, 3.178], [-3.038, -2.729, 3.178], [-1.519, -8.857, 3.178], [0.0, -2.729, 3.178], [-4.557, -10.747, 3.866], [-3.038, -4.619, 3.866], [-1.519, -10.747, 3.866], [0.0, -4.619, 3.866], [-4.557, -0.401, 4.196], [-3.038, -6.529, 4.196], [-1.519, -0.401, 4.196], [0.0, -6.529, 4.196], [-4.557, -7.522, 4.484], [-3.038, -1.394, 4.484], [-1.519, -7.522, 4.484], [0.0, -1.394, 4.484], [-4.556, -4.261, 5.033], [-3.036, -10.4, 5.036], [-1.519, -4.271, 5.046], [0.0, -10.403, 5.044], [-4.556, -7.989, 6.255], [-3.029, -1.858, 6.267], [-1.514, -7.983, 6.253], [0.003, -1.855, 6.271], [-4.555, -4.71, 6.806], [-3.03, -10.84, 6.818], [-1.519, -4.716, 6.828], [-6.069, -10.842, 6.831], [-4.548, -11.857, 7.112], [-6.069, -5.719, 7.126], [-1.513, -11.854, 7.14], [-3.043, -5.721, 7.137], [-6.069, -7.655, 7.387], [-3.038, -7.663, 7.387], [-4.548, -1.51, 7.398], [-1.514, -1.511, 7.408], [-3.014, -9.493, 8.108], [-4.546, -3.366, 8.124], [-0.004, -9.491, 8.132], [-1.51, -3.365, 8.155], [-1.504, -7.447, 8.803], [-4.554, -7.488, 8.84], [-3.031, -1.344, 8.87], [0.011, -1.331, 8.888], [-1.512, -9.283, 9.507], [-6.044, -3.16, 9.552], [-3.031, -3.169, 9.584], [-4.57, -9.29, 9.702], [-4.566, -11.183, 9.78], [-1.512, -11.176, 9.85], [0.012, -5.081, 9.811], [-2.986, -5.095, 9.846], [-4.53, -6.065, 9.974], [-3.058, -12.176, 10.044], [-1.478, -6.114, 10.038], [-6.057, -12.185, 10.099], [-2.976, -9.031, 10.779], [-4.542, -3.145, 10.84], [-0.059, -9.011, 10.863], [-1.488, -3.085, 10.911], [-2.956, -0.192, 11.818], [-4.544, -6.248, 11.809], [-0.097, -0.149, 11.887], [-1.426, -6.247, 11.881], [-1.602, -10.671, 12.272], [-6.009, -4.445, 12.216], [-3.022, -4.471, 12.305], [-2.997, -7.709, 12.597], [-1.528, -1.598, 12.74], [-5.963, -7.706, 12.751], [-4.532, -12.2, 13.273], [-3.394, -9.964, 14.827], [-3.428, -2.016, 14.999], [-3.334, -5.977, 15.027], [-1.674, -3.939, 15.039], [-1.845, -12.092, 15.266], [-1.686, -8.058, 15.246], [-4.914, -8.0, 16.579], [-4.963, -12.106, 16.688], [-4.983, -3.976, 16.556], [-2.136, -10.065, 17.666], [-2.132, -1.895, 17.68], [-2.088, -5.971, 17.704], [-5.228, -10.069, 18.993], [-5.24, -1.877, 19.017], [-5.269, -5.975, 19.009], [-3.674, -8.02, 19.476], [-3.683, -12.1, 19.583], [-3.68, -3.927, 19.47], [-0.733, -8.082, 20.756], [-0.706, -12.081, 20.852], [-0.75, -3.878, 20.734], [-3.959, -10.066, 22.002], [-4.031, -1.882, 21.982], [-3.947, -5.963, 21.816]]}}], "notes_on_the_results": {"notes": ["in cells 1 and 2 one or more of the contact's atoms have at least four O neighbours, as in their oxide, which the mixed layer's thickness can miss; the barrier is that of this reacted interface", "in cells 1 and 2 the two interfaces together hold much more O than the semiconductor's formula gives, as the search could add and remove atoms; a real contact with less O to draw on could have another barrier", "at electron barriers under 0.31 eV the Fermi level is inside r²SCAN's own conduction band, whose electrons may hold the barrier up", "in 1 of its 2 cells the two crystals have mixed, so the interface isn't abrupt: the barrier there is that of the mixed layer found, and not of the contact's own crystal and face, and the interface energy includes the heat of that reaction, as far as this thin cell and short search let it go", "the search could add or remove atoms at the chemical potentials given, as if from a reservoir, and the interface energy includes what that gained; had the two crystals been their only source, with pure elements left over, the same cells would give −0.33 J/m², or less if those elements reacted in turn", "the valence edge is the highest level on the k-mesh, without spin–orbit coupling, so the gap and the hole barrier may be a little over this method's converged values"]}, "run_times": ["structure search with the learned potential PET-MAD, 2 runs (158 to 213 atoms): 877 to 955 s each on 16 vCPUs (AMD EPYC).", "r²SCAN relaxation, 2 runs (158 to 213 atoms): 306 to 591 s each on 16 vCPUs (Intel Xeon).", "r²SCAN single point (158 atoms): 695 s on 16 vCPUs (Intel Xeon).", "r²SCAN single point (213 atoms): 227 s on 16 vCPUs (Intel Xeon)."]}